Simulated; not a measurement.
{"material": "amorphous ErLaO₃ on Si", "family": "amorphous insulators on silicon, germanium and other cubic channels", "design": {"channel": "Si", "host": "La", "guest": "Er", "share": 0.5, "nitrogen": 0}, "what": "one periodic stack of amorphous ErLaO₃ and Si(001), with two interfaces", "formula": "Er21La21O79Si88", "method": "A stack is periodic, with two abrupt interfaces on Si(001), and has no native oxide, interlayer, hydrogen or fixed charge. The insulator has just enough extra anions to take the electrons of the faces' cut bonds. The insulator was melted and quenched between the faces by the learned potential PET-MAD, with every mass set to 25 u, under restraints that keep the channel whole, its back bonds free of anions, the anions apart and the film unpolarised. Then r²SCAN relaxed it for up to about eight steps at one k-point, with the channel's inner planes held, and lined up the two sides by the potentials at their atoms. The insulator's edges are medians over 6 cells of the glass alone, which PET-MAD quenched and r²SCAN relaxed. They are from PBE0 with 1/ε∞ of exact exchange, in one snapshot of PET-MAD's zero-point and 300 K vibrations. The channel's edges are HSE06's at r²SCAN's lattice, with the valence edge raised as spin–orbit coupling raises r²SCAN's. The code is our DFT code, but for the channel's lattice and spin–orbit shift and the glass's ε∞, which are VASP's.", "check_against_measurements": {"summary": "This method failed its check, against internal photoemission from one group on 12 channels and photoemission from seven groups on silicon. Between channels, a change in the insulator's conduction edge over the channel's valence edge was 0.68 eV off (root mean square), where 0.5 was allowed and predicting no change gives 0.70. A change of insulator was 0.69 eV off for electrons, against 0.64, and 0.87 for holes, against 0.92. Without silica, both were about twice as far off as predicting no change. Against internal photoemission, the conduction edges of insulators other than silica lay 0.5 eV too low on silicon, on average, and 0.5 eV too high on germanium. Barriers for holes were 0.7 eV too high on average, and Al₂O₃'s and HfO₂'s on silicon 0.9 to 2.3 eV too high. Nine of the alloy channels weren't compared, SiGe among them. The channel's gap, which the barrier for electrons subtracts, is unchecked, as are the density, the permittivity and the bonds.", "properties": {}}, "known_limit": "Where our DFT code holds a lanthanide's 4f shell in the core, it uses pslibrary's PAW files with an added f projector. That projector was set by agreement with VASP, so a repeat in VASP isn't wholly independent.", "caveats": ["The potential feels no long-range field, and it sets where the ions near the interface end up, and so the interface's dipole. Melting eight pairs again in r²SCAN moved their mean barriers by up to 0.7 eV, and the standard errors leave that out.", "A stack has a gap if r²SCAN gives it over 0.3 eV at its one k-point. The others are averaged in, and the mean is unsound if they are the majority.", "The learned potential treated Er as Y. DFT has Er with its 4f shell in the core, so the edges leave out any 4f levels.", "By our own rule, a cell is partly crystallised if its cations' strongest Bragg peak is over half a perfect crystal's. Glassy ones have 0.15 to 0.4 of it, and some lie between.", "The hybrid's gaps of these glasses can miss those of real films by about 2 eV either way. Silica's is 9.9 eV against a measured 8.9 (Afanas'ev and Stesmans, 2000)."], "against_photoemission": "This very pair wasn't compared. In the check's AlLaO₃ on Si, the insulator's conduction edge over the channel's valence edge is within 0.1 eV of one group's measured value, and the barrier for holes is 0.36 eV above what follows from that group's gap of the insulator. In the check's LaLuO₃ on Si, the insulator's conduction edge over the channel's valence edge is 0.12 eV below one group's measured value, and the barrier for holes is 0.21 eV above what follows from that group's gap of the insulator. In the check's LaScO₃ on Si, the insulator's conduction edge over the channel's valence edge is 0.18 eV below one group's measured value, and the barrier for holes is within 0.1 eV of what follows from that group's gap of the insulator. This design may miss by another amount.", "this_stack": {"electron_barrier_ev": 1.63, "hole_barrier_ev": 2.524, "r2scan_gap_at_one_k_point_ev": 0.742}, "mean_of_all_stacks": {"electron_barrier_ev": 1.56, "hole_barrier_ev": 2.596, "percent_with_a_gap": 100.0}, "partly_crystallised": false, "strongest_bragg_peak_of_the_cations": 0.332, "mean_atom_of_the_channel_faces": {"bonds_to_insulator_anions": 2.062, "bonds_to_insulator_cations": 0.0, "bonds_along_the_face": 0.0, "share_with_under_four_bonds": 0.0}, "largest_force_left_ev_angstrom": 0.06, "quench_ps": 13.8, "structure_from_learned_potential": {"lattice_angstrom": [[10.88, 0.0, 0.0], [0.0, 10.88, 0.0], [0.0, 0.0, 31.271]], "sites_fractional": [["Si", 0.9982, 0.0261, 0.4376], ["Si", 0.2421, 0.1502, 0.4695], ["Si", 0.9818, 0.4782, 0.4386], ["Si", 0.2649, 0.7624, 0.4316], ["Si", 0.48, 0.9591, 0.4376], ["Si", 0.7758, 0.2726, 0.4308], ["Si", 0.5186, 0.5276, 0.4289], ["Si", 0.7249, 0.7307, 0.4274], ["Si", 0.1373, 0.3707, 0.3989], ["Si", 0.3654, 0.1201, 0.4032], ["Si", 0.118, 0.8812, 0.3945], ["Si", 0.3705, 0.6257, 0.3872], ["Si", 0.6278, 0.3788, 0.39], ["Si", 0.8789, 0.1314, 0.3881], ["Si", 0.6181, 0.8746, 0.3878], ["Si", 0.8772, 0.6199, 0.3917], ["Si", 0.0105, 0.2599, 0.3492], ["Si", 0.2489, 0.0041, 0.3512], ["Si", 0.9998, 0.7509, 0.3492], ["Si", 0.2422, 0.4944, 0.3487], ["Si", 0.4927, 0.2458, 0.3525], ["Si", 0.7502, 0.0015, 0.3476], ["Si", 0.4977, 0.7491, 0.3451], ["Si", 0.7524, 0.5007, 0.3464], ["Si", 0.125, 0.125, 0.3044], ["Si", 0.375, 0.375, 0.3044], ["Si", 0.125, 0.625, 0.3044], ["Si", 0.375, 0.875, 0.3044], ["Si", 0.625, 0.125, 0.3044], ["Si", 0.875, 0.375, 0.3044], ["Si", 0.625, 0.625, 0.3044], ["Si", 0.875, 0.875, 0.3044], ["Si", 0.0, 0.0, 0.2609], ["Si", 0.25, 0.25, 0.2609], ["Si", 0.0, 0.5, 0.2609], ["Si", 0.25, 0.75, 0.2609], ["Si", 0.5, 0.0, 0.2609], ["Si", 0.75, 0.25, 0.2609], ["Si", 0.5, 0.5, 0.2609], ["Si", 0.75, 0.75, 0.2609], ["Si", 0.125, 0.375, 0.2174], ["Si", 0.375, 0.125, 0.2174], ["Si", 0.125, 0.875, 0.2174], ["Si", 0.375, 0.625, 0.2174], ["Si", 0.625, 0.375, 0.2174], ["Si", 0.875, 0.125, 0.2174], ["Si", 0.625, 0.875, 0.2174], ["Si", 0.875, 0.625, 0.2174], ["Si", 0.0, 0.25, 0.174], ["Si", 0.25, 0.0, 0.174], ["Si", 0.0, 0.75, 0.174], ["Si", 0.25, 0.5, 0.174], ["Si", 0.5, 0.25, 0.174], ["Si", 0.75, 0.0, 0.174], ["Si", 0.5, 0.75, 0.174], ["Si", 0.75, 0.5, 0.174], ["Si", 0.125, 0.125, 0.1305], ["Si", 0.375, 0.375, 0.1305], ["Si", 0.125, 0.625, 0.1305], ["Si", 0.375, 0.875, 0.1305], ["Si", 0.625, 0.125, 0.1305], ["Si", 0.875, 0.375, 0.1305], ["Si", 0.625, 0.625, 0.1305], ["Si", 0.875, 0.875, 0.1305], ["Si", 0.0042, 0.995, 0.0883], ["Si", 0.252, 0.2501, 0.0872], ["Si", 0.0018, 0.4992, 0.0863], ["Si", 0.2532, 0.7478, 0.0858], ["Si", 0.5043, 0.9967, 0.0852], ["Si", 0.7525, 0.2476, 0.0858], ["Si", 0.5048, 0.4964, 0.087], ["Si", 0.7493, 0.7522, 0.0871], ["Si", 0.131, 0.377, 0.0424], ["Si", 0.378, 0.1253, 0.0439], ["Si", 0.1257, 0.8719, 0.0428], ["Si", 0.3855, 0.6247, 0.0432], ["Si", 0.6311, 0.3748, 0.0414], ["Si", 0.8809, 0.1169, 0.0449], ["Si", 0.633, 0.8755, 0.0396], ["Si", 0.877, 0.6291, 0.0447], ["Si", 0.0201, 0.2267, 0.0034], ["Si", 0.2309, 0.0211, 0.0026], ["Si", 0.9879, 0.76, 0.9986], ["Si", 0.284, 0.481, 0.0001], ["Si", 0.4867, 0.2639, 1.0], ["Si", 0.7878, 0.9756, 0.9972], ["Si", 0.5263, 0.729, 0.9977], ["Si", 0.7388, 0.5255, 0.0004], ["O", 0.336, 0.8983, 0.8755], ["O", 0.1813, 0.1222, 0.5936], ["O", 0.5508, 0.984, 0.4816], ["La", 0.5318, 0.5006, 0.6078], ["Er", 0.9616, 0.3614, 0.6396], ["La", 0.8142, 0.637, 0.668], ["O", 0.4612, 0.4626, 0.4712], ["O", 0.2315, 0.317, 0.7527], ["Er", 0.0381, 0.4675, 0.9395], ["O", 0.011, 0.5374, 0.4868], ["O", 0.2317, 0.663, 0.8582], ["O", 0.9456, 0.2114, 0.785], ["Er", 0.0982, 0.789, 0.7285], ["Er", 0.3251, 0.8092, 0.8114], ["O", 0.6437, 0.8445, 0.8775], ["O", 0.7139, 0.3761, 0.783], ["O", 0.7164, 0.2138, 0.4738], ["La", 0.6635, 0.8143, 0.8004], ["O", 0.86, 0.8419, 0.6497], ["O", 0.0527, 0.6861, 0.9599], ["O", 0.1587, 0.1567, 0.8268], ["O", 0.9778, 0.553, 0.6153], ["O", 0.1563, 0.7746, 0.6599], ["O", 0.2467, 0.5295, 0.9525], ["Er", 0.0449, 0.1403, 0.545], ["O", 0.0371, 0.9975, 0.7293], ["O", 0.1236, 0.8413, 0.798], ["Er", 0.0237, 0.0151, 0.8052], ["Er", 0.666, 0.7034, 0.525], ["Er", 0.3444, 0.3447, 0.6882], ["O", 0.648, 0.8637, 0.7291], ["O", 0.9025, 0.4088, 0.7092], ["O", 0.8869, 0.866, 0.9828], ["La", 0.3903, 0.3717, 0.8997], ["O", 0.8828, 0.1781, 0.6658], ["O", 0.3778, 0.8492, 0.4511], ["Er", 0.5671, 0.494, 0.8072], ["La", 0.815, 0.9858, 0.7013], ["Er", 0.825, 0.9517, 0.8875], ["O", 0.1268, 0.1266, 0.9865], ["O", 0.5324, 0.2172, 0.9535], ["O", 0.3714, 0.5414, 0.6558], ["La", 0.7439, 0.2657, 0.9231], ["La", 0.5053, 0.9976, 0.908], ["Er", 0.0263, 0.3324, 0.8423], ["O", 0.2658, 0.6806, 0.7489], ["O", 0.6963, 0.4977, 0.5386], ["O", 0.5198, 0.3161, 0.6506], ["O", 0.4285, 0.3773, 0.5513], ["O", 0.9553, 0.2847, 0.9617], ["O", 0.6554, 0.1132, 0.875], ["O", 0.3749, 0.17, 0.8775], ["O", 0.4249, 0.9763, 0.7815], ["La", 0.1733, 0.1051, 0.9017], ["La", 0.7273, 0.6276, 0.8966], ["O", 0.2803, 0.9722, 0.9568], ["O", 0.3832, 0.3986, 0.8266], ["La", 0.6743, 0.348, 0.7066], ["O", 0.3838, 0.9539, 0.5895], ["O", 0.0928, 0.1253, 0.461], ["O", 0.7537, 0.4129, 0.6309], ["O", 0.2026, 0.7056, 0.4752], ["La", 0.2668, 0.4811, 0.5084], ["La", 0.0487, 0.2373, 0.7247], ["O", 0.8739, 0.3755, 0.4498], ["Er", 0.8995, 0.4988, 0.5515], ["La", 0.4789, 0.6673, 0.7106], ["La", 0.2635, 0.7566, 0.9252], ["Er", 0.5539, 0.8585, 0.6156], ["O", 0.6125, 0.6778, 0.6426], ["O", 0.465, 0.778, 0.954], ["O", 0.745, 0.619, 0.8195], ["O", 0.9218, 0.9753, 0.4787], ["O", 0.7786, 0.7881, 0.4715], ["O", 0.9271, 0.6942, 0.7352], ["La", 0.373, 0.1607, 0.5621], ["La", 0.024, 0.6836, 0.8427], ["O", 0.6181, 0.6329, 0.4487], ["La", 0.2468, 0.9753, 0.6501], ["O", 0.2334, 0.6069, 0.5641], ["O", 0.6393, 0.0231, 0.65], ["O", 0.7496, 0.0382, 0.9521], ["Er", 0.7238, 0.0313, 0.5111], ["O", 0.8809, 0.7601, 0.8875], ["O", 0.876, 0.2283, 0.8704], ["O", 0.2322, 0.2645, 0.5043], ["O", 0.2861, 0.0425, 0.5028], ["O", 0.3382, 0.1279, 0.6941], ["O", 0.1527, 0.3886, 0.6628], ["O", 0.6577, 0.1422, 0.7373], ["O", 0.0747, 0.8676, 0.5443], ["Er", 0.182, 0.589, 0.6319], ["O", 0.8682, 0.0646, 0.5653], ["O", 0.1537, 0.3333, 0.8993], ["O", 0.4239, 0.8667, 0.6739], ["O", 0.9534, 0.5015, 0.8808], ["O", 0.4911, 0.7163, 0.5581], ["Er", 0.5074, 0.0135, 0.7147], ["O", 0.0533, 0.4941, 0.7971], ["La", 0.3028, 0.8206, 0.5376], ["Er", 0.5933, 0.3482, 0.5107], ["Er", 0.8977, 0.8686, 0.5838], ["O", 0.826, 0.9685, 0.8138], ["O", 0.5986, 0.4417, 0.8801], ["Er", 0.8603, 0.5233, 0.7661], ["La", 0.7397, 0.177, 0.8093], ["O", 0.8049, 0.484, 0.956], ["O", 0.6857, 0.5648, 0.723], ["O", 0.4498, 0.4511, 0.7405], ["O", 0.6329, 0.626, 0.9827], ["O", 0.8729, 0.699, 0.5438], ["O", 0.6995, 0.8782, 0.5604], ["Er", 0.2623, 0.5003, 0.7812], ["Er", 0.9921, 0.7664, 0.4919], ["O", 0.0265, 0.9775, 0.8766], ["La", 0.3476, 0.1811, 0.8009], ["La", 0.7195, 0.1851, 0.6128], ["O", 0.967, 0.314, 0.568], ["O", 0.6045, 0.175, 0.5493], ["O", 0.3821, 0.3701, 0.987], ["O", 0.487, 0.6819, 0.7962]]}, "structure_after_r2scan": {"lattice_angstrom": [[10.88, 0.0, 0.0], [0.0, 10.88, 0.0], [0.0, 0.0, 31.271]], "sites_fractional": [["Si", 0.9904, 0.0199, 0.4401], ["Si", 0.2395, 0.1445, 0.4716], ["Si", 0.9782, 0.4788, 0.4383], ["Si", 0.2612, 0.7615, 0.432], ["Si", 0.4844, 0.9511, 0.4388], ["Si", 0.7703, 0.2761, 0.4309], ["Si", 0.5101, 0.5287, 0.4282], ["Si", 0.725, 0.7211, 0.426], ["Si", 0.1362, 0.3686, 0.3992], ["Si", 0.3668, 0.1154, 0.4061], ["Si", 0.1134, 0.8798, 0.3955], ["Si", 0.3648, 0.6262, 0.3862], ["Si", 0.6227, 0.3802, 0.3898], ["Si", 0.8767, 0.1317, 0.3897], ["Si", 0.6208, 0.8715, 0.3877], ["Si", 0.8754, 0.6138, 0.3899], ["Si", 0.0084, 0.2592, 0.3494], ["Si", 0.2483, 0.0029, 0.3522], ["Si", 0.9984, 0.7493, 0.349], ["Si", 0.2389, 0.4922, 0.3482], ["Si", 0.4903, 0.2434, 0.3528], ["Si", 0.7505, 0.0014, 0.3478], ["Si", 0.4971, 0.7483, 0.3451], ["Si", 0.7491, 0.4974, 0.3454], ["Si", 0.125, 0.125, 0.3044], ["Si", 0.375, 0.375, 0.3044], ["Si", 0.125, 0.625, 0.3044], ["Si", 0.375, 0.875, 0.3044], ["Si", 0.625, 0.125, 0.3044], ["Si", 0.875, 0.375, 0.3044], ["Si", 0.625, 0.625, 0.3044], ["Si", 0.875, 0.875, 0.3044], ["Si", 0.0, 0.0, 0.2609], ["Si", 0.25, 0.25, 0.2609], ["Si", 0.0, 0.5, 0.2609], ["Si", 0.25, 0.75, 0.2609], ["Si", 0.5, 0.0, 0.2609], ["Si", 0.75, 0.25, 0.2609], ["Si", 0.5, 0.5, 0.2609], ["Si", 0.75, 0.75, 0.2609], ["Si", 0.125, 0.375, 0.2174], ["Si", 0.375, 0.125, 0.2174], ["Si", 0.125, 0.875, 0.2174], ["Si", 0.375, 0.625, 0.2174], ["Si", 0.625, 0.375, 0.2174], ["Si", 0.875, 0.125, 0.2174], ["Si", 0.625, 0.875, 0.2174], ["Si", 0.875, 0.625, 0.2174], ["Si", 0.0, 0.25, 0.174], ["Si", 0.25, 0.0, 0.174], ["Si", 0.0, 0.75, 0.174], ["Si", 0.25, 0.5, 0.174], ["Si", 0.5, 0.25, 0.174], ["Si", 0.75, 0.0, 0.174], ["Si", 0.5, 0.75, 0.174], ["Si", 0.75, 0.5, 0.174], ["Si", 0.125, 0.125, 0.1305], ["Si", 0.375, 0.375, 0.1305], ["Si", 0.125, 0.625, 0.1305], ["Si", 0.375, 0.875, 0.1305], ["Si", 0.625, 0.125, 0.1305], ["Si", 0.875, 0.375, 0.1305], ["Si", 0.625, 0.625, 0.1305], ["Si", 0.875, 0.875, 0.1305], ["Si", 0.004, 0.9951, 0.0878], ["Si", 0.2529, 0.2493, 0.0868], ["Si", 0.0026, 0.4981, 0.0863], ["Si", 0.254, 0.7472, 0.0856], ["Si", 0.5044, 0.9968, 0.0851], ["Si", 0.7529, 0.247, 0.0854], ["Si", 0.5045, 0.4966, 0.0866], ["Si", 0.7502, 0.7507, 0.087], ["Si", 0.1313, 0.3765, 0.0419], ["Si", 0.3781, 0.1239, 0.0427], ["Si", 0.1266, 0.8712, 0.0426], ["Si", 0.385, 0.6242, 0.0421], ["Si", 0.6309, 0.3746, 0.0409], ["Si", 0.8806, 0.1166, 0.0435], ["Si", 0.6323, 0.8737, 0.0396], ["Si", 0.8773, 0.6263, 0.0446], ["Si", 0.0228, 0.226, 0.0024], ["Si", 0.2309, 0.0191, 0.0012], ["Si", 0.9895, 0.7564, 0.9989], ["Si", 0.2835, 0.4798, 0.9988], ["Si", 0.4862, 0.2647, 0.9991], ["Si", 0.7888, 0.9694, 0.997], ["Si", 0.5272, 0.728, 0.9966], ["Si", 0.7394, 0.5248, 0.9992], ["O", 0.3341, 0.8991, 0.8733], ["O", 0.1712, 0.1282, 0.5939], ["O", 0.566, 0.9575, 0.482], ["La", 0.5148, 0.5241, 0.6034], ["Er", 0.9632, 0.3727, 0.6402], ["La", 0.8131, 0.6571, 0.6691], ["O", 0.4485, 0.4654, 0.4704], ["O", 0.2343, 0.325, 0.7477], ["Er", 0.0395, 0.4684, 0.9378], ["O", 0.0069, 0.5422, 0.4856], ["O", 0.2339, 0.6652, 0.854], ["O", 0.9354, 0.2169, 0.7865], ["Er", 0.0943, 0.8016, 0.73], ["Er", 0.3235, 0.8139, 0.8092], ["O", 0.6426, 0.8417, 0.875], ["O", 0.7004, 0.3857, 0.7807], ["O", 0.7047, 0.2222, 0.4739], ["La", 0.672, 0.814, 0.7966], ["O", 0.865, 0.8588, 0.6479], ["O", 0.0527, 0.6831, 0.9596], ["O", 0.1544, 0.1655, 0.8226], ["O", 0.9747, 0.5666, 0.6203], ["O", 0.1548, 0.7812, 0.6631], ["O", 0.2445, 0.5269, 0.9509], ["Er", 0.0418, 0.167, 0.546], ["O", 0.033, 0.008, 0.729], ["O", 0.1252, 0.8588, 0.7982], ["Er", 0.0164, 0.0259, 0.8042], ["Er", 0.6626, 0.7209, 0.5236], ["Er", 0.3432, 0.3558, 0.6858], ["O", 0.6512, 0.8765, 0.7265], ["O", 0.8948, 0.4235, 0.7071], ["O", 0.8878, 0.8607, 0.9826], ["La", 0.3871, 0.3809, 0.8961], ["O", 0.8736, 0.197, 0.6652], ["O", 0.3762, 0.8462, 0.4512], ["Er", 0.5588, 0.5066, 0.8058], ["La", 0.8147, 0.0036, 0.6999], ["Er", 0.8175, 0.9505, 0.8843], ["O", 0.1287, 0.1261, 0.9853], ["O", 0.5348, 0.2176, 0.9529], ["O", 0.3634, 0.5521, 0.6559], ["La", 0.7503, 0.2536, 0.9273], ["La", 0.5063, 0.9944, 0.9064], ["Er", 0.0182, 0.3392, 0.8425], ["O", 0.2538, 0.687, 0.751], ["O", 0.6747, 0.5126, 0.537], ["O", 0.5198, 0.3327, 0.648], ["O", 0.4208, 0.3828, 0.5506], ["O", 0.9615, 0.2836, 0.9598], ["O", 0.6661, 0.1073, 0.8759], ["O", 0.3786, 0.175, 0.874], ["O", 0.4182, 0.9814, 0.7775], ["La", 0.1772, 0.1105, 0.8992], ["La", 0.7347, 0.6255, 0.8938], ["O", 0.2774, 0.969, 0.9551], ["O", 0.3784, 0.405, 0.8226], ["La", 0.6649, 0.3591, 0.7063], ["O", 0.3805, 0.9608, 0.5909], ["O", 0.0907, 0.1093, 0.4661], ["O", 0.7645, 0.4277, 0.6193], ["O", 0.2002, 0.7057, 0.4761], ["La", 0.2516, 0.4831, 0.5105], ["La", 0.0436, 0.2573, 0.7277], ["O", 0.8728, 0.3738, 0.4499], ["Er", 0.8678, 0.5066, 0.562], ["La", 0.4739, 0.6784, 0.7093], ["La", 0.2645, 0.7533, 0.9224], ["Er", 0.5517, 0.8697, 0.6148], ["O", 0.6106, 0.6903, 0.6418], ["O", 0.465, 0.7783, 0.953], ["O", 0.7438, 0.6179, 0.8179], ["O", 0.9044, 0.9698, 0.4788], ["O", 0.7899, 0.7635, 0.4701], ["O", 0.9289, 0.703, 0.7418], ["La", 0.3689, 0.168, 0.5648], ["La", 0.0259, 0.6822, 0.8354], ["O", 0.61, 0.6338, 0.4474], ["La", 0.2435, 0.9833, 0.6513], ["O", 0.2383, 0.6096, 0.5672], ["O", 0.6329, 0.0351, 0.6488], ["O", 0.7494, 0.0273, 0.9511], ["Er", 0.7193, 0.0469, 0.5124], ["O", 0.8883, 0.7684, 0.8793], ["O", 0.8424, 0.289, 0.8666], ["O", 0.2203, 0.2606, 0.5058], ["O", 0.3004, 0.0438, 0.5043], ["O", 0.3448, 0.1388, 0.6906], ["O", 0.152, 0.3995, 0.6622], ["O", 0.6484, 0.1558, 0.736], ["O", 0.0706, 0.8571, 0.5449], ["Er", 0.1761, 0.6, 0.6333], ["O", 0.8672, 0.0816, 0.5636], ["O", 0.1487, 0.3336, 0.8974], ["O", 0.4244, 0.8752, 0.6735], ["O", 0.9665, 0.5145, 0.8794], ["O", 0.4906, 0.7297, 0.5594], ["Er", 0.5073, 0.0218, 0.7128], ["O", 0.0492, 0.4815, 0.793], ["La", 0.2973, 0.8274, 0.5379], ["Er", 0.5808, 0.3591, 0.5096], ["Er", 0.8946, 0.8835, 0.5815], ["O", 0.8207, 0.9771, 0.8114], ["O", 0.5736, 0.4786, 0.8765], ["Er", 0.8515, 0.5265, 0.7654], ["La", 0.7309, 0.1882, 0.8096], ["O", 0.8062, 0.4807, 0.9551], ["O", 0.6865, 0.5804, 0.7238], ["O", 0.446, 0.4608, 0.7376], ["O", 0.6354, 0.6269, 0.9813], ["O", 0.8599, 0.704, 0.5478], ["O", 0.6988, 0.8921, 0.5603], ["Er", 0.2591, 0.5022, 0.7784], ["Er", 0.9858, 0.7533, 0.4945], ["O", 0.0031, 0.0237, 0.8754], ["La", 0.3457, 0.184, 0.7975], ["La", 0.7109, 0.2003, 0.6119], ["O", 0.9753, 0.337, 0.5686], ["O", 0.596, 0.1837, 0.5481], ["O", 0.3823, 0.3702, 0.985], ["O", 0.4862, 0.6924, 0.792]]}, "definitions": "The barrier for holes is the channel's valence edge less the insulator's, and that for electrons is the insulator's conduction edge less the channel's. By our own rule, the glass's valence edge passes over one filled level for every 20 anions, which in oxides usually puts it 0.2 to 0.7 eV under the highest, and with nitrogen can put it further. Its conduction edge passes over up to as many empty levels that are spread over fewer than ten atoms.", "run_times": ["r²SCAN and HSE06 on the channel's crystal in our DFT code (8 atoms): 26 s on 16 vCPUs (Intel Xeon).", "melt, quench and vibrations of the glass with PET-MAD, 6 runs (95 atoms): 1,149 to 1,726 s each on 4 vCPUs (AMD EPYC).", "r²SCAN relaxation of the glass in our DFT code, 6 runs (95 atoms): 202 to 546 s each on 16 vCPUs (AMD EPYC, Intel Xeon).", "levels of the glass in our DFT code, once with HSE06 and twice with dielectric-dependent PBE0, 6 runs (95 atoms): 272 to 396 s each on 16 vCPUs (AMD EPYC).", "melt and quench of the insulator on the channel with PET-MAD, 10 runs (209 atoms): 539 to 1,199 s each on 16 vCPUs (AMD EPYC, Intel Xeon).", "r²SCAN relaxation of the stack in our DFT code, 10 runs (209 atoms): 156 to 407 s each on 16 vCPUs (AMD EPYC, Intel Xeon)."]}